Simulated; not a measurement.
{"formula": "TlAgCu2F8", "space_group": "I422", "property": "magnetic ordering temperature, exchange couplings and magnons", "method": {"name": "r²SCAN+U (U = 3 eV on Cu) fit to collinear orders' energies, with a classical Monte Carlo", "program": "The DFT code and UppASD 6.0.2", "known_error": "Our tests had too few crystals with such spins to give its error."}, "notes": ["These values belong to the calculated collinear order, which may well not be the real one, and another order would have others.", "The couplings are from the energies of collinear orders, with the relaxed crystal held. 14 runs were made, in cells of up to 24 atoms. The k-meshes have 60 to 147 points.", "The Curie–Weiss temperature is much rougher than an ordering temperature, and can have the wrong sign where couplings compete.", "With the same couplings, quantum spins S would have mean-field and Curie–Weiss temperatures (S + 1)/S times as large as these classical ones.", "With a U the couplings and magnons may still be too strong. Classical spins order too low, which can hide that in the temperature.", "The values leave out spin–orbit coupling.", "The remaining notes are on the crystal's structure and ground state.", "In our tests on five chlorides and bromides, the gap in r²SCAN with a U was up to 1.5 eV too narrow. We have tested no fluoride, whose gap may be several eV too narrow.", "With spin–orbit coupling a gap in r²SCAN+U is usually too narrow, so it needn't be nearer the real one than the gap without.", "r²SCAN+U can choose the wrong magnetic order, or give one to a crystal that really has none.", "Where Cu is beyond divalent, the gap and the moments can be false: r²SCAN with a U gave both to LaCuO₃, whose films are paramagnetic metals (Wang et al., arXiv:2504.07369, 2025)."], "caution": "Some of these results are doubtful; see the notes after them.", "structure": {"cell": {"a": 5.468, "c": 10.247}, "sites": [["Tl", "2a", 0, 0, 0], ["Ag", "2b", 0, 0, 0.5], ["Cu", "4d", 0, 0.5, 0.25], ["F", "16k", 0.1617, 0.3054, 0.1231]], "relaxed_in": "r²SCAN+U (U = 3 eV on Cu)", "starting_structure": "a calculated one, made by putting other elements into a structure from the Materials Project or the Crystallography Open Database and relaxing it with the learned potential PET-OMat"}, "values": {"neel_temperature_K": null}, "ground_state": {"method": "r²SCAN+U", "program": "dft", "energy_above_hull_meV_per_atom": 5, "magnetic_order": "antiferromagnetic", "kind_of_order_is_decided_in_this_method": false}, "notes_on_the_results": {"notes": ["Without a U, this fit gave KCuF₃ five times its measured temperature, so with spins on Cu none of the figures below is given as a value.", "They are fitted to E = −Σ J e·e over pairs of unit vectors, so a positive J favours parallel spins. There are 7 couplings, out to 7.5 Å, which take in those of longer bonds. The fit misses the energies by 0.02 meV per spin, where those energies span 1.1 meV per spin. The spins are Cu 1.0 μB, by the orders' net moments.", "The chief couplings in meV, each with the first atom's number of such neighbours and how their spins lie: Cu–Cu +0.12 (4 at 3.87 Å, parallel), +0.12 (2 at 5.12 Å, opposed), +0.03 (4 at 5.47 Å, parallel), −0.19 (4 at 6.42 Å, opposed), +0.03 (4 at 6.42 Å, opposed), −0.02 (4 at 7.49 Å, opposed), −0.01 (4 at 7.49 Å, opposed).", "All of one atom's couplings add up to: Cu +1.14 meV. In such a sum each counts as positive where it favours this order. In the model, parallel spins lie 0.53 meV per spin above this order, with the structure held.", "In the model this order is stable against every small turn, so no spiral, canting or other order lies lower.", "In a classical Monte Carlo (UppASD) it orders at 3.4 K, against 4.4 K in mean field. The Curie–Weiss temperature is +0.27 K for these classical spins.", "Magnons, by UppASD's linear spin-wave theory without anisotropy: their band is 2.9 meV wide, and long waves travel at 0.83 km/s.", "The fit has strong couplings of opposite signs at about 6.4 Å. They may stand in for a longer bond that it lacks, in which case its ordering temperature and magnons may be far off.", "The remaining notes are on the crystal's structure and ground state.", "The magnetic order is undecided, since the lowest states are too close to rank with confidence."]}, "run_times": {"this_property": ["r²SCAN+U single point, 5 runs (spin-polarised): from 21 s (12 atoms, 147 k-points) to 44 s (24 atoms, 64 k-points) on 4 vCPUs (Intel Xeon), summing to 3.1 min.", "r²SCAN+U single point, 9 runs (24 atoms, spin-polarised): from 16 s to 48 s (both of those: 60 k-points) on 16 vCPUs, summing to 4.4 min.", "UppASD, classical Heisenberg Monte Carlo temperature scan with the model's ground state and spin waves (4 spins and 52 couplings per cell, supercells of some thousands of spins): 18 s on 16 vCPUs (Intel Xeon).", "Together these used 88 vCPU-minutes."]}}